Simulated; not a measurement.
{"formula": "Ac2PH2I", "space_group": "P-3m1", "property": "orbital make-up of the electronic states", "method": {"name": "r²SCAN, with Löwdin's projections of the states", "program": "our DFT code", "known_error": "In our tests on 61 crystals, our DFT code and VASP agreed within 0.05 eV on a centre and 1 point on a share nine times in ten, but another choice of orbitals often changes a share by 10 to 60% of itself, and typically moves a centre by 0.1 eV, or by 0.3 for an early metal's d and 0.7 for a metal's p."}, "notes": ["Our DFT code projects the states on free atoms' orbitals, made orthogonal by Löwdin's method, and our own script averages over energy, so counts and shares are approximate.", "A shell's centre is the mean energy of the middle 80% of its filled states, over all its element's atoms, and its marks are the means around their 10% and 90% points. Its count includes its share of the bonds, so a formally empty shell has one too.", "Energies are from the valence-band top, and states are counted down to −12 eV, or −17 for Ac 6d, P 3p and I 5p. A shell may have gaps between its marks, so its centre is a mean and needn't be a level. Weight in a distant band can pull a mark far out, and the centre too.", "The shares of the highest filled and the lowest empty state are means over any states that are degenerate with them. Those within 0.3 eV can differ, since a flatter band nearby can outweigh that state.", "The rest of the states lies in shells that aren't named, such as most elements' outer s, or in no orbital, as between the atoms. Most metals' empty p shells aren't projected on, so their neighbours' counts and shares take in part of that weight.", "The d shell of Ac is wide enough to take in part of the neighbours' states, so its weight in the filled states can be too high.", "The f shell of Ac is empty in the free atom, so its count is mixed in from other states, and its weight in the filled states depends much on the projection.", "r²SCAN puts the empty f levels of Ac too low, so their share of the lowest empty states can be too high.", "These states are calculated without spin–orbit coupling, which would split I 5p.", "The remaining notes are on the crystal's structure and ground state.", "The gap in r²SCAN is typically 20 to 30% too narrow, by our tests."], "values": {"filled_shells": {"Ac 6d": {"electrons_per_atom": 1.9, "centre_eV": null, "lower_mark_eV": null, "upper_mark_eV": -0.5}, "Ac 5f": {"electrons_per_atom": 0.4, "centre_eV": -1.69, "lower_mark_eV": -5.9, "upper_mark_eV": -0.4}, "P 3p": {"electrons_per_atom": 3.8, "centre_eV": -0.79, "lower_mark_eV": -3.1, "upper_mark_eV": -0.4}, "H 1s": {"electrons_per_atom": 1.1, "centre_eV": -2.23, "lower_mark_eV": -3.8, "upper_mark_eV": -0.6}, "I 5p": {"electrons_per_atom": 5.2, "centre_eV": -3.24, "lower_mark_eV": -4.2, "upper_mark_eV": -2.2}}, "shares_within_0.3_eV_of_the_valence_band_top_percent": {"P 3p": 50, "H 1s": 19, "Ac 5f": 17, "Ac 6d": 10, "I 5p": 1, "the rest": 4}, "shares_within_0.3_eV_of_the_conduction_band_bottom_percent": {"Ac 6d": 74, "Ac 5f": 10, "H 1s": 4, "P 3p": 1, "I 5p": 1, "the rest": 10}, "shares_of_the_highest_filled_state_percent": {"P 3p": 50, "Ac 5f": 26, "H 1s": 22, "the rest": 2}, "shares_of_the_lowest_empty_state_percent": {"Ac 6d": 74, "Ac 5f": 9, "H 1s": 7, "the rest": 10}}, "structure": {"cell": {"a": 4.328, "c": 8.927}, "sites": [["Ac", "2d", "1/3", "2/3", 0.2062], ["P", "1a", 0, 0, 0], ["H", "2d", "1/3", "2/3", 0.7575], ["I", "1b", 0, 0, 0.5]], "relaxed_in": "r²SCAN", "starting_structure": "a calculated one from the Alexandria database"}, "ground_state": {"method": "r²SCAN", "program": "our DFT code", "energy_above_hull_meV_per_atom": 0, "magnetic_order": "none"}, "notes_on_the_results": {"notes": ["Part of Ac 6d lies far down, among the s bands, which pull its lower mark down to −9.1 eV, and can pull its centre too, which comes out at −2.50 eV, so neither is given as a value."]}, "run_times": {"this_property": ["Our DFT code, r²SCAN single point with density of states (6 atoms, 147 k-points, 1,575-point k-mesh for the density of states): 14 s on 16 vCPUs (Intel Xeon)."]}}